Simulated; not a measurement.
{"formula": "NbCo4Ga", "space_group": "F-43m", "property": "magnetic ordering temperature, exchange couplings and magnons", "method": {"name": "r²SCAN linear response, with a classical Monte Carlo", "program": "The DFT code and UppASD 6.0.2"}, "notes": ["The spins are turned slightly, with all the electrons free to relax, and the energy is mapped on E = −Σ J e·e over pairs of unit vectors, so a positive J favours parallel spins.", "The Curie–Weiss temperature is much rougher than an ordering temperature, and can have the wrong sign where couplings compete.", "A coupling's neighbours are the number of such pairs that an atom of its first site has, on average.", "The remaining notes are on the crystal's structure and ground state.", "r²SCAN puts the magnetic metals Cr, Fe and Co too low in energy beside many of their compounds, so one that has been made can seem unstable, most of all where that element is among its competing phases.", "r²SCAN can give a metal moments that are too large, or that the real one lacks, and can choose the wrong order."], "caution": "Some of these results are doubtful; see the notes after them.", "values": {"curie_temperature_K": 971, "mean_field_temperature_K": 1680, "curie_weiss_temperature_K": 1680, "model_keeps_the_order": true, "magnon_bandwidth_meV": 817, "spin_wave_stiffness_meV_Å2": 285, "exchange_stiffness_pJ_per_m": 9.2, "mean_spins_with_what_they_induce_μB": {"Co": 1.51}, "chief_couplings": [{"pair": "Co–Co", "distance_Å": 2.37, "neighbours": 6, "J_meV": 75.1}, {"pair": "Co–Co", "distance_Å": 4.1, "neighbours": 12, "J_meV": 5.7}, {"pair": "Co–Co", "distance_Å": 4.73, "neighbours": 6, "J_meV": -3.9}, {"pair": "Co–Co", "distance_Å": 4.73, "neighbours": 6, "J_meV": 0.6}, {"pair": "Co–Co", "distance_Å": 5.29, "neighbours": 6, "J_meV": -8.3}, {"pair": "Co–Co", "distance_Å": 5.29, "neighbours": 6, "J_meV": 0.3}, {"pair": "Co–Co", "distance_Å": 6.26, "neighbours": 24, "J_meV": -0.7}]}, "structure": {"cell": {"a": 6.693}, "sites": [["Nb", "4a", 0, 0, 0], ["Co", "16e", 0.6251, 0.6251, 0.6251], ["Ga", "4c", 0.25, 0.25, 0.25]], "relaxed_in": "r²SCAN", "starting_structure": "a calculated one from the Alexandria database"}, "ground_state": {"method": "r²SCAN", "program": "dft", "energy_above_hull_meV_per_atom": 166, "magnetic_order": "ferromagnetic"}, "notes_on_the_results": {"notes": ["In this calculation it is a metal. The moment on Nb (0.52 μB) counts as induced, and not as a spin. Induced moments are by Hirshfeld's partitioning.", "All of one atom's couplings add up to: Co +434 meV. The model fades them out between 12 and 24 Å, and each sum is of the faded ones, though the chief couplings are given whole.", "In the model this order is stable against every small turn, so no spiral, canting or other order lies lower.", "The magnons are from linear spin-wave theory without anisotropy. The higher magnons would be broadened by the electrons' spin flips.", "The response is on a k-mesh of 1,331 points, with a smearing of 0.1 eV.", "A metal's distant couplings converge slowly. In our test on 142 metals of up to 16 atoms, by the force theorem, a k-mesh 1.5 times as fine, with the couplings faded out by 36 Å, changed the mean-field temperature by a median 1%. It changed those stiffnesses and magnon speeds that we would give as values by a median 3%, and one in ten by over 14%, and it reversed the order's stability against small turns in 9 of the metals."]}, "run_times": {"this_property": ["r²SCAN single point (6 atoms, 6×6×6 k-mesh, spin-polarised, light settings): 6 s on 4 vCPUs (Intel Xeon).", "r²SCAN single point with exchange couplings (6 atoms, 11×11×11 k-mesh, spin-polarised): 12 min on 8 vCPUs (Intel Xeon).", "UppASD, classical Heisenberg Monte Carlo temperature scan with the model's ground state and spin waves (4 spins and 6,080 couplings per cell, supercells of some thousands of spins): 12 min on 4 vCPUs (AMD EPYC).", "Together these used 2.4 vCPU-hours."]}}